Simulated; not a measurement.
{"reaction": "LaCp2Et → LaCp2 + Et", "what": "Loss of Et from bis(cyclopentadienyl)(ethyl)lanthanum as a radical, in the gas", "ligands": {"Cp": "cyclopentadienyl", "Et": "ethyl"}, "about": "Each species is calculated as one uncharged molecule in vacuum, in its lowest form found, whatever its form in a real solid, liquid or vapour. Molecules are chosen to fill series, and some have never been made.", "series": ["Loss of Et from MCp2Et as a radical, in the gas", "Loss of X from LaCp2X as a radical, in the gas", "Loss of Et from LaEtZ2 as a radical, in the gas"], "method": {"program": "The DFT code, in Gaussian basis sets, with all electrons and scalar relativity (X2C).", "structures": "Shapes, conformers and spins were searched with the learned potential OrbMol-v2. The lowest few of each spin were then relaxed in PBE0-D3(BJ), which also gave the harmonic vibrations. That used x2c-TZVPPall on C and H, and the energies' basis on other atoms.", "energies": "Single points on those structures, each with a search for lower electronic states, in x2c-TZVPPall (quadruple zeta from K on) with added diffuse functions, and with no counterpoise correction. Open shells are unrestricted, and so is a singlet where that lowers it. Each species has the spin that is lowest in ωB97M-V, which is the main method. ωB97M(2) is a double hybrid. Its second-order term can fail badly for a partly filled d shell, above all in the first row.", "CCSD(T)": "On restricted Hartree–Fock orbitals, in x2c-TZVPPall, plus MP2's change on going to x2c-QZVPPall with added diffuse functions. Hf to Hg instead have cc-pwCVTZ-PP and cc-pwCVQZ-PP, with core potentials. The valence is correlated, with any shells just under it, and the rest is frozen. It isn't extrapolated to a complete basis.", "thermal_terms": "An ideal gas at 1 bar, of rigid rotors with PBE0-D3(BJ)'s unscaled harmonic vibrations. The entropy of modes under about 100 cm⁻¹ is damped by Grimme's formula. Only one conformer counts, so entropies and free energies of floppy molecules are rough. All the methods share these terms, and the spin–orbit shift.", "charges_and_bond_orders": "Intrinsic charges and spin populations come from the DFT code's own form of intrinsic atomic orbitals, and bond orders are Wiberg–Mayer indices in similar orbitals.", "spin_orbit_coupling": "Its shift is that of self-consistent two-component PBE0, in a triple-zeta basis with spin–orbit core potentials on heavy atoms. A light degenerate radical has its first-order lowering instead, and a free F, Cl or Br atom has its hydride's shift plus that lowering (an atom's from the DFT code's built-in PBE atom)."}, "check_against_measurements": "This reaction counts as unchecked, as the check had too few cases like it. On 30 measured transition metals' bond enthalpies (nearly all to F, Cl or methyl, and none of them to Zr or Hf), ωB97M-V is off by a mean of 18 kJ/mol (4.8%), and passes the marks that were set beforehand.", "check_of_the_search": "Of 139 random reactions that were searched again, with 2.5 times the effort and other random starts, 0 of 263 species and 2 of 32 saddles came out over 4 kJ/mol lower. The largest fall in a barrier was 41 kJ/mol (13%). The reaction enthalpies moved by a mean of 0.1 kJ/mol (0.04%). That leaves out 1 whose repeat hadn't ended.", "doubts": ["Some of these results are doubtful; see the notes after them."], "products_less_reactants": {"enthalpy_at_298_K_kJ_per_mol": {"ωB97M-V": 266.1, "PBE0-D3(BJ)": 243.1, "r²SCAN-D4": 231.3, "ωB97M(2)": 256.5, "CCSD(T)": 262.8}, "its_parts_kJ_per_mol": {"ωB97M-V electronic energy": 272.6, "spin–orbit shift": -0.2, "PBE0-D3(BJ) zero-point energy": -7.5, "heating to 298 K": 1.1}, "ωB97M-V_Gibbs_energy_at_1_bar_kJ_per_mol": {"298 K": 214, "500 K": 177, "700 K": 140}, "D3(BJ)_dispersion's_part_of_PBE0's_value_kJ_per_mol": 14.2}, "the_broken_bond_in_PBE0-D3(BJ)": {"ligand": "Et", "distances_Å": {"La–C": 2.484}, "bond_order": 0.77, "relaxed_force_constant_N_per_m": 119, "ligand's_intrinsic_charge_e": -0.33, "ligand's_Bader_charge_e": -0.58, "electronic_energy_to_part_the_unrelaxed_fragments_kJ_per_mol": 289, "their_relaxation_afterwards_kJ_per_mol": {"the rest": -7, "the ligand": -33}}, "ceilings_on_the_rate": {"method": "A rough ceiling, as no path was searched: the equilibrium constant, times the rate at which the two products would rejoin if every collision of hard spheres 5 Å across did so, and at most kT/h. A barrier to rejoining, a change of spin or the need to line up makes the real rate lower, perhaps by powers of ten. It's the forward rate alone, in the high-pressure limit, so a small molecule at a reactor's pressure can be far slower, and a surface far faster. The rates aren't checked against measurements, and an error of 10 kJ/mol changes one 8-fold at 300 °C. The methods share their entropies, whose error can be tenfold too, and isn't in the spread.", "200 °C": {"log10_of_the_rate_per_s": {"ωB97M-V": -10.2, "PBE0-D3(BJ)": -7.6, "r²SCAN-D4": -6.3, "ωB97M(2)": -9.1, "CCSD(T)": -9.8}, "spread_across_methods_in_powers_of_ten": 3.8, "in_ωB97M-V": {"set_by": "the products' parting", "ΔH_kJ_per_mol": 265, "log10_of_the_prefactor_of_exp(−ΔH/RT)_per_s": 19.0}}, "300 °C": {"log10_of_the_rate_per_s": {"ωB97M-V": -5.0, "PBE0-D3(BJ)": -3.0, "r²SCAN-D4": -1.9, "ωB97M(2)": -4.2, "CCSD(T)": -4.7}, "spread_across_methods_in_powers_of_ten": 3.2, "in_ωB97M-V": {"set_by": "the products' parting", "ΔH_kJ_per_mol": 263, "log10_of_the_prefactor_of_exp(−ΔH/RT)_per_s": 19.0}}, "400 °C": {"log10_of_the_rate_per_s": {"ωB97M-V": -1.4, "PBE0-D3(BJ)": 0.3, "r²SCAN-D4": 1.3, "ωB97M(2)": -0.7, "CCSD(T)": -1.2}, "spread_across_methods_in_powers_of_ten": 2.7, "in_ωB97M-V": {"set_by": "the products' parting", "ΔH_kJ_per_mol": 262, "log10_of_the_prefactor_of_exp(−ΔH/RT)_per_s": 18.9}}}, "species": [{"species": "LaCp2Et", "name": "bis(cyclopentadienyl)(ethyl)lanthanum", "formula": "C12H15La", "spin": "singlet", "starts_relaxed": {"by the learned potential": 32, "by DFT, until clearly higher": 2}, "in_PBE0-D3(BJ)": {"bonds_to_the_centre": [{"ligand": "Cp", "count": 2, "binds": "by 5 of its 5 possible donor atoms", "distances_Å": {"La–C": [2.807, 2.81, 2.814, 2.819, 2.819]}, "sum_of_those_bonds'_orders": 1.04, "ligand's_intrinsic_charge_e": -0.4}, {"ligand": "Et", "count": 1, "distances_Å": {"La–C": 2.484}, "bond_order": 0.77, "relaxed_force_constant_N_per_m": 119, "ligand's_intrinsic_charge_e": -0.33}], "angles_degrees": {"C–La–Cp": [109], "Cp–La–Cp": [141]}, "centre's_charge_e": {"intrinsic": 1.14, "Bader": 1.86}, "dipole_moment_D": 0.57, "highest_filled_level_eV": -5.51, "orbital_gap_eV": 4.32, "zero_point_energy_kJ_per_mol": 599.9, "entropy_at_298_K_J_per_mol_K": 521, "strongest_harmonic_infrared_bands_[cm⁻¹,km/mol]": [[260, 49], [783, 392], [788, 40], [1037, 83], [2582, 168]], "atoms_Å": "La 0.000 0.000 0.000; C -0.547 -1.820 -2.070; C -1.346 -0.695 -2.363; C -2.370 -0.620 -1.396; C -2.198 -1.693 -0.501; C -1.072 -2.435 -0.916; H 0.304 -2.162 -2.640; H -1.218 -0.029 -3.205; H -3.154 0.122 -1.356; H -2.833 -1.922 0.343; H -0.697 -3.336 -0.450; C 2.767 -0.184 -0.453; C 2.580 -0.773 0.813; C 2.218 0.246 1.719; C 2.184 1.466 1.015; C 2.519 1.199 -0.327; H 3.070 -0.697 -1.354; H 2.717 -1.819 1.053; H 2.028 0.118 2.775; H 1.954 2.434 1.433; H 2.602 1.933 -1.118; C -1.545 0.908 2.248; C -1.363 1.794 1.045; H -1.037 -0.108 2.165; H -2.581 0.631 2.450; H -1.112 1.308 3.167; H -2.304 2.027 0.547; H -0.835 2.719 1.278"}}, {"species": "LaCp2", "name": "bis(cyclopentadienyl)lanthanum", "formula": "C10H10La", "spin": "doublet", "⟨S²⟩_in_ωB97M-V": 0.751, "starts_relaxed": {"by the learned potential": 32, "by DFT, until clearly higher": 2}, "in_PBE0-D3(BJ)": {"bonds_to_the_centre": [{"ligand": "Cp", "count": 1, "binds": "by 5 of its 5 possible donor atoms", "distances_Å": {"La–C": [2.745, 2.759, 2.76, 2.773, 2.783]}, "sum_of_those_bonds'_orders": 1.26, "ligand's_intrinsic_charge_e": -0.35}, {"ligand": "Cp", "count": 1, "binds": "by 5 of its 5 possible donor atoms", "distances_Å": {"La–C": [2.728, 2.752, 2.758, 2.793, 2.802]}, "sum_of_those_bonds'_orders": 1.25, "ligand's_intrinsic_charge_e": -0.35}], "angles_degrees": {"Cp–La–Cp": [129]}, "centre's_charge_e": {"intrinsic": 0.71, "Bader": 1.33}, "centre's_intrinsic_spin_population": 0.95, "dipole_moment_D": 2.79, "highest_filled_level_eV": -3.16, "orbital_gap_eV": 1.9, "zero_point_energy_kJ_per_mol": 436.6, "entropy_at_298_K_J_per_mol_K": 441, "strongest_harmonic_infrared_bands_[cm⁻¹,km/mol]": [[261, 32], [764, 126], [778, 149], [796, 33], [1033, 91]], "atoms_Å": "La 0.000 0.000 0.000; C 1.328 -2.401 0.289; C 1.629 -1.962 -1.016; C 0.455 -2.049 -1.793; C -0.576 -2.543 -0.972; C -0.040 -2.754 0.316; H 2.026 -2.481 1.109; H 2.596 -1.629 -1.365; H 0.362 -1.790 -2.837; H -1.592 -2.738 -1.283; H -0.574 -3.156 1.167; C 0.038 2.046 -1.839; C -0.129 2.722 -0.611; C 1.061 2.590 0.130; C 1.968 1.827 -0.629; C 1.338 1.495 -1.848; H -0.683 1.994 -2.641; H -1.011 3.268 -0.305; H 1.253 3.006 1.110; H 2.974 1.563 -0.339; H 1.782 0.935 -2.658"}}, {"species": "Et", "name": "ethyl radical", "formula": "C2H5", "smiles": "[CH2]C", "spin": "doublet", "⟨S²⟩_in_ωB97M-V": 0.753}], "notes_on_the_results": {"doubts": ["CCSD(T) is unsure for LaCp2, whose T1 diagnostic is 0.070."]}, "run_times": ["search over shapes, conformers and spins, with the learned potential OrbMol-v2, 3 runs (7 to 28 atoms): 14 to 357 s each on 4 vCPUs (AMD EPYC, Intel Xeon).", "PBE0-D3(BJ) relaxations and vibrations, in the DFT code, 2 runs (21 to 28 atoms): 525 to 672 s each on 16 vCPUs (AMD EPYC, Intel Xeon).", "single points in four functionals, with PBE0's charges and bond orders, in the DFT code, 2 runs (21 to 28 atoms): 296 to 377 s each on 16 vCPUs (AMD EPYC).", "PBE0-D3(BJ) relaxations and vibrations, in the DFT code (7 atoms): 20 s on 4 vCPUs (AMD EPYC).", "single points in four functionals, with PBE0's charges and bond orders, in the DFT code (7 atoms): 19 s on 4 vCPUs (AMD EPYC).", "PBE0 single points without and with spin–orbit coupling, in the DFT code, 2 runs (21 to 28 atoms): 88 to 123 s each on 8 vCPUs (AMD EPYC, Intel Xeon).", "CCSD(T) in a triple-zeta basis, and MP2 in a quadruple-zeta one, in the DFT code (28 atoms): 76 s on one H200.", "CCSD(T) in a triple-zeta basis, and MP2 in a quadruple-zeta one, in the DFT code (21 atoms): 235 s on one H100.", "PBE0 single points without and with spin–orbit coupling, in the DFT code (7 atoms): 6 s on 4 vCPUs (AMD EPYC).", "CCSD(T) in a triple-zeta basis, and MP2 in a quadruple-zeta one, in the DFT code (7 atoms): 9 s on 4 vCPUs (AMD EPYC).", "PBE0-D3(BJ) single points of the two unrelaxed fragments, in the DFT code (21 atoms): 158 s on 8 vCPUs (Intel Xeon)."]}